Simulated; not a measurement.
{"formula": "PmCuPBr", "space_group": "R-3m", "property": "relaxed structure and formation energy", "method": {"name": "r²SCAN+rVV10", "program": "our DFT code", "known_error": "On layered crystals in our tests, it missed measured formation enthalpies by 0.08 eV per atom and volumes by 1.9% on average. Its competing phases and elements may have used any of our builds. Put on one zero, their energies agreed within 0.13 meV per atom in nine of ten, but about one magnetic run in fifty ended in another state."}, "notes": ["A learned potential took the relaxation's first steps, and DFT finished it. No distortion of lower symmetry was looked for, except any that an order of spins or orbitals brings, so the crystal may be unstable against one.", "The hull is built from a list of measured and predicted phases of these elements, in the same method. Most of those were relaxed by a learned potential and then loosely by DFT, which in a few left the potential's cell as it was.", "The density takes Pm's mass number as 145.", "Our list of phases has no other structure of this formula, so none was compared.", "Pm is calculated as trivalent, with its 4f electrons held in the core, so their moment and levels are left out. Its PAW file is pslibrary's, regenerated with an added f projector that was set by agreement with VASP.", "Promethium has no stable isotope, so this crystal is radioactive.", "r²SCAN+rVV10 puts Cu's and Ag's filled d levels too high, so such a compound's gap is typically 0.6 to 1.1 eV too narrow, and can close."], "values": {"formation_energy_eV_per_atom": -1.375, "energy_above_hull_meV_per_atom": 3, "band_gap_eV": 0.79, "gap_is_direct": false, "least_direct_gap_eV": 1.24, "density_g_per_cm3": 5.8, "volume_Å3_per_atom": 22.85, "magnetic_order_without_4f_moments": "none", "dimensions_of_bonding": 2, "is_polar": false, "nearest_neighbours_Å": {"Cu–P": 2.38, "Pm–P": 2.81, "Pm–Br": 3.0}, "neighbours": {"Pm": "3 P at 2.81 Å, 3 Br at 3.00 Å and 3 Cu at 3.18 Å [PmP₃Br₃ octahedron, angles 84 to 92°]", "Cu": "4 P (1 at 2.38 and 3 at 2.40 Å), 3 Cu at 2.92 Å and 3 Pm at 3.18 Å [CuP₄ tetrahedron, angles 105 to 114°]", "P": "4 Cu (1 at 2.38 and 3 at 2.40 Å) and 3 Pm at 2.81 Å", "Br": "3 Pm at 3.00 Å"}, "lowest_mixture_of_other_formulas": [{"formula": "Pm5Cu19P12", "space_group": "Cm", "share_of_atoms": 0.429, "formation_energy_eV_per_atom": -0.613, "structure_is_by_analogy": true}, {"formula": "PmBr3", "space_group": "Cmcm", "share_of_atoms": 0.333, "formation_energy_eV_per_atom": -2.172, "structure_is_by_analogy": true}, {"formula": "PmP", "space_group": "Fm-3m", "share_of_atoms": 0.214, "formation_energy_eV_per_atom": -1.824, "structure_is_by_analogy": true}, {"formula": "Cu", "share_of_atoms": 0.024}], "energy_above_that_mixture_meV_per_atom": 3}, "structure": {"cell": {"a": 4.019, "c": 39.203}, "sites": [["Pm", "6c", 0, 0, 0.0782], ["Cu", "6c", 0, 0, 0.3107], ["P", "6c", 0, 0, 0.3714], ["Br", "6c", 0, 0, 0.2066]], "relaxed_in": "r²SCAN+rVV10", "before_relaxation": {"source": "a calculated one from the Alexandria database", "space_group": "R-3m", "cell": {"a": 4.056, "c": 41.305}, "sites": [["Pm", "6c", 0, 0, 0.0745], ["Cu", "6c", 0, 0, 0.3115], ["P", "6c", 0, 0, 0.3698], ["Br", "6c", 0, 0, 0.2126]]}}, "notes_on_the_results": {"notes": ["Through its 3 P and 3 Br, Pm shares edges with 6 Pm and 3 Cu, and corners with 6 Cu. Through its 4 P, Cu shares edges with 3 Pm and 3 Cu, and corners with 6 Pm and 6 Cu (Cu–P–Cu 114°).", "The strongest bonds, judged by their lengths, form layers, and the shortest contact between those is Br–Br at 3.90 Å.", "The formation energy is relative to double hcp Pm, fcc Cu, black P (measured enthalpies usually start from red P or else from white P, which lies higher) and solid Br₂.", "Holding 4f in the core leaves false steps in formation energy from one lanthanide to the next. The energy above the hull mostly cancels these steps. A frozen 4f shell overstates the lanthanides' contraction. In our r²SCAN tests against measured cells, insulators' volumes were typically 2% too large with Pr or Nd and 1 to 2% too small with Dy to Tm, against 0.5% too large with Y, La or Lu. Going by its neighbours Nd and Sm, Pm is probably divalent in salts such as its diiodide, but is held trivalent here. So this crystal may really lie above a mixture that holds Pm²⁺.", "No moments survive from a start with parallel spins.", "The band gap is indirect, from Γ to the zone-boundary point k = (0.5, 0, 0.5). The least direct gap lies at the zone-boundary point k = (0.5, 0, 0.5). Here k is in the reciprocal axes of the conventional cell."]}, "run_times": {"relaxation_and_ground_state": ["The learned potential PET-OMat, first guess at the structure, which DFT may not use (8 atoms): 10 s on 4 vCPUs (AMD EPYC).", "Our DFT code, r²SCAN+rVV10 single point, 2 runs (8 atoms): 7 s (392 k-points) and 9 s (64 k-points, spin-polarised) on 4 vCPUs.", "Our DFT code, r²SCAN+rVV10 relaxation (8 atoms, 98 k-points, 7 steps): 20 s on 4 vCPUs (Intel Xeon).", "Our DFT code, r²SCAN+rVV10 relaxation (8 atoms, 256 k-points, 4 steps): 10 s on 16 vCPUs (Intel Xeon).", "Our DFT code, r²SCAN+rVV10 single point with band energies, 2 runs (8 atoms, 128 k-points): 6 s (bands at 20 k-points) and 9 s (bands at 88 k-points) on 4 vCPUs (AMD EPYC).", "Together these used 6.7 vCPU-minutes."]}}